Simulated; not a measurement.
{"formula": "BiInSe3", "space_group": "R3m", "property": "Raman spectrum", "method": {"name": "harmonic modes at Γ, from force constants by displacements in r²SCAN+rVV10, and Born charges and Raman tensors by perturbation theory in r²SCAN, with Placzek's formula for a powder's areas at 532 nm and 300 K, off resonance", "program": "The DFT code, with our own scripts for the modes, their symmetries and their areas", "known_error": "In our tests on 40 insulators, half of 110 measured Raman lines were met within 1.4%, and nine in ten within 7%; the line of largest area was the one that is measured strongest in 8 of 10 crystals (whose spectra we took from memory), and no efficiency was set against a measured one."}, "notes": ["Strongest means of largest area. Widths aren't calculated, and a narrow line may stand taller.", "Only a few kinds of bond are examined in naming a mode's motion, so it may also stretch others.", "Polar modes are given at their transverse frequencies, with only the Raman area that is scattered within about 15 cm⁻¹ of those. Their longitudinal and oblique waves scatter at other frequencies, and are left out of the lines, the total and the shares.", "The vibrations are calculated without spin–orbit coupling, which can shift them with such heavy atoms.", "The remaining notes are on the crystal's structure and ground state.", "The ground state's two gaps alone don't show whether spin–orbit coupling has inverted the bands.", "Without spin–orbit coupling, the gap in r²SCAN+rVV10 of a compound of Pb, Bi or Po can be far wider than the real one, as it is in PbTe and Bi₂Te₃.", "With spin–orbit coupling a gap in r²SCAN+rVV10 is usually too narrow, unless the bands are inverted, so it needn't be nearer the real one than the gap without."], "caution": "Some of these results are doubtful; see the notes after them.", "structure": {"cell": {"a": 4.046, "c": 28.743}, "sites": [["Bi", "3a", 0, 0, 0], ["In", "3a", 0, 0, 0.2021], ["Se", "3a", 0, 0, 0.3886], ["Se", "3a", 0, 0, 0.5968], ["Se", "3a", 0, 0, 0.8232]], "relaxed_in": "r²SCAN+rVV10", "starting_structure": "a calculated one from the Materials Project"}, "values": {"lines_allowed_by_symmetry": 8, "strongest_line_cm-1": 80, "strongest_line_percent_of_area": 43, "strongest_line_efficiency_1e-9_per_cm_per_sr": 23000, "total_efficiency_1e-9_per_cm_per_sr": 53000, "lines": [{"frequency_cm-1": 39, "symmetry": "E", "area_percent_of_strongest": null, "kinetic_energy_and_motion": "In 37%, Se 34%, Bi 29%"}, {"frequency_cm-1": 76, "symmetry": "E", "area_percent_of_strongest": 12, "kinetic_energy_and_motion": "Se 74%, Bi 23%; stretches Bi–Se"}, {"frequency_cm-1": 80, "symmetry": "A1", "area_percent_of_strongest": 100, "kinetic_energy_and_motion": "Se 44%, Bi 31%, In 26%"}, {"frequency_cm-1": 139, "symmetry": "E", "area_percent_of_strongest": 29, "kinetic_energy_and_motion": "Se 89%; stretches Bi–Se"}, {"frequency_cm-1": 155, "symmetry": "A1", "area_percent_of_strongest": 14, "kinetic_energy_and_motion": "Se 87%; stretches In–Se and Bi–Se"}, {"frequency_cm-1": 162, "symmetry": "E", "area_percent_of_strongest": 12, "kinetic_energy_and_motion": "Se 61%, In 39%; stretches In–Se"}, {"frequency_cm-1": 183, "symmetry": "A1", "area_percent_of_strongest": 14, "kinetic_energy_and_motion": "Se 67%, In 22%"}, {"frequency_cm-1": 195, "symmetry": "A1", "area_percent_of_strongest": 54, "kinetic_energy_and_motion": "Se 61%, In 21%, Bi 19%; stretches Bi–Se and In–Se"}], "optical_modes_by_where_symmetry_allows_them": {"Raman and infrared": "4A1 + 4E"}, "mean_electronic_permittivity": 12.02}, "ground_state": {"method": "r²SCAN+rVV10", "program": "dft", "energy_above_hull_meV_per_atom": 4, "magnetic_order": "none"}, "notes_on_the_results": {"notes": ["Its lines under 50 cm⁻¹ aren't counted among the strongest, in the shares or in the efficiencies. They lie close to the laser's own line, and their areas go nearly as the inverse square of an unsure frequency. As calculated, and in percent of the strongest line above 50 cm⁻¹, the area is 5 at 39 cm⁻¹.", "In the vibration at 80 cm⁻¹, with the largest move of an atom taken as 0.1 Å, the first-order changes of length include +0.01 to +0.03 Å for In–Se (2.68 to 2.93 Å long, and changing most at 2.93) and 0.00 to +0.07 Å for Bi–Se (2.82 to 3.08 Å long, and changing most at 3.08).", "For the three strongest lines above 50 cm⁻¹, the sites with at least 15% of the kinetic energy are: Bi (31%), Se3 (26%) and In (26%) in the A1 line at 80 cm⁻¹; Se1 (35%), Se3 (25%), In (21%) and Bi (19%) in the A1 line at 195 cm⁻¹; Se1 (69%) and Se2 (18%) in the E line at 139 cm⁻¹. An element's sites are numbered in the structure's order.", "With a least direct gap of only 1.08 eV in r²SCAN+rVV10, the Raman strengths are rough, and in our test a gap of 1.2 eV gave ZnO the wrong strongest line. They grow fast as a gap narrows, so any error in the gap shows in them, and a laser of 2.33 eV that is near the real gap, or above it, gives other strengths, by resonance.", "A separate calculation of its harmonic spectrum, by frozen waves, found no imaginary mode at its own wavevectors."]}, "run_times": {"this_property": ["r²SCAN+rVV10 finite-difference Γ-point phonons with their ground state (5 atoms, 200 k-points): 32 s on 16 vCPUs (AMD EPYC).", "r²SCAN DFPT permittivity and Born charges with their ground state (5 atoms, 200 k-points, further k-points of its own for the field's response): 19 s on 16 vCPUs (AMD EPYC).", "r²SCAN DFPT Raman tensors and χ⁽²⁾ with their ground state (5 atoms, 6×6×6 k-mesh, 12×12×12 k-mesh for the density and further k-points of its own for the field's response): 2.9 min on 16 vCPUs (AMD EPYC).", "Together these used 59 vCPU-minutes."]}}